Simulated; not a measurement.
{"formula": "Na3ScCl6", "space_group": "P2_1/c", "property": "lattice thermal conductivity", "of": {"temperature_K": 300}, "method": {"name": "the phonons' Boltzmann equation with three-phonon, four-phonon and isotope scattering, and wave-like tunnelling between branches, on forces from r²SCAN", "program": "The DFT code, phono3py 4.13 and FourPhonon 1.3, with our own scripts for the force constants", "known_error": "In our tests near 300 K, some in PBEsol, crystals that were too anharmonic for this method or had imaginary modes came out at 0.3 to 4 times the measured value."}, "notes": ["The crystal is taken as perfectly ordered, and any mixing of its elements on one kind of site, as in a solid solution, would usually lower the conductivity, and greatly if their masses differ widely.", "An element's sites are numbered in the order in which the structure lists them.", "Wavevectors q are in the reciprocal axes of the conventional cell.", "The remaining notes are on the crystal's structure and ground state.", "The gap of a halide in r²SCAN is typically 25 to 35% too narrow, by our tests."], "caution": "Some of these results are doubtful; see the notes after them.", "values": {"conductivity_W_per_m_K": null}, "structure": {"cell": {"a": 6.653, "b": 7.142, "c": 11.884, "beta": 123.66}, "sites": [["Na", "2a", 0, 0, 0], ["Na", "4e", 0.2127, 0.086, 0.7455], ["Sc", "2d", 0.5, 0, 0.5], ["Cl", "4e", 0.1306, 0.1774, 0.4354], ["Cl", "4e", 0.2601, 0.7036, 0.4255], ["Cl", "4e", 0.4037, 0.0531, 0.2665]], "relaxed_in": "r²SCAN", "starting_structure": "a calculated one from the Materials Project"}, "ground_state": {"method": "r²SCAN", "program": "dft", "energy_above_hull_meV_per_atom": 0, "magnetic_order": "none"}, "notes_on_the_results": {"notes": ["The conductivity isn't settled, since at 300 K the calculated widths of its phonons are on average 15.5% of their frequencies, counting none as over 100%, and we trust this perturbation theory only up to 8%. Without four-phonon scattering, whose calculated rates are unsure once they are so high, the mean width would be 10.0%. The fitted force constants give no imaginary phonon.", "The solution itself came to 0.60 W/(m K), as a mean over directions. That and the figures below may be far off, and count as no values. In our tests, crystals that were too anharmonic mostly came out at 0.4 to 0.9 times their measured conductivities, but CuI at 4 times. The force constants were fitted to the forces in 70 randomly displaced supercells, with Born charges found by perturbation theory with r²SCAN.", "By direction, the solution came to 0.56 W/(m K) along a, 0.63 along b and 0.57 along c, and its principal values are 0.55, 0.61 and 0.63. The lowest lies 25° from a.", "The heat capacity is 1.67 MJ/(m³ K). In displacements as large as classical thermal motion's, the cubic forces are 25% of the harmonic ones. The strongest bonds set that figure, which says little of a loosely held atom. Over all the modes, most of which carry little heat, the phonons' widths are on average 15.5% of their frequencies, and would be 10.0% without four-phonon scattering. Four-phonon collisions make 28% of the scattering of those that carry the heat.", "Half of the heat is carried by phonons below 40 cm⁻¹, and nine tenths below 306, in a spectrum that reaches 358 and whose widest gap runs from 242 to 276. Half is carried by free paths of over 1.4 nm, in modes that hold 1.3% of the heat capacity. Half is carried by phonons that are faster than 1.9 km/s, and half by those that live longer than 0.75 ps. These medians follow whichever modes still carry the heat, so more scattering can raise them.", "By frequency, in steps of 50 cm⁻¹ from zero, the shares of the heat are 54, 13, 8, 7, 5, 3 and 11%. By branch, counted from the lowest at each wavevector, the first 6 carry 22, 17, 13, 2, 2 and 1%, and the other 54 together 43%.", "These are the 8 modes with the largest shares of the heat on this mesh of 315 wavevectors, each with its number of equivalent wavevectors, its frequency, speed and lifetime, and their joint share: branch 3 at q = (0, 1/7, 0), ×2, 31 cm⁻¹, 4.4 km/s, 3.7 ps, 3.8%; branch 1 at q = (0, 0, 1/5), ×2, 12 cm⁻¹, 2.1 km/s, 17 ps, 3.7%; branch 3 at q = (0, 0, 1/5), ×2, 28 cm⁻¹, 4.0 km/s, 3.9 ps, 2.9%; branch 1 at q = (1/9, 0, −1/5), ×2, 13 cm⁻¹, 2.3 km/s, 12 ps, 2.6%; branch 3 at q = (1/9, 0, 0), ×2, 26 cm⁻¹, 3.7 km/s, 3.5 ps, 2.2%; branch 2 at q = (0, 1/7, 1/5), ×4, 24 cm⁻¹, 2.3 km/s, 4.3 ps, 1.9%; branch 3 at q = (0, 1/7, 1/5), ×4, 40 cm⁻¹, 3.7 km/s, 1.5 ps, 1.7%; branch 1 at q = (0, 1/7, 0), ×2, 15 cm⁻¹, 2.3 km/s, 6.3 ps, 1.7%. The modes nearest Γ also stand for the longer waves that the mesh misses, so their shares, and those of the lowest frequencies, depend on the mesh. The four-phonon rates are sampled at random, so the lifetime and share of a mode that is scattered mostly that way can be far off.", "It would be 18% higher without four-phonon scattering, the same with one isotope of each element, and the same by relaxation times, which treat every collision as resisting the flow. Tunnelling between modes gives 64% of it, or 0.38 W/(m K), which is left out of the shares of the heat above. Our own correction for the longest sound waves, which phono3py's mesh samples poorly, gives 5% of the conductivity. In grains of 100 nm, whose walls scatter every phonon, it is 0.58 W/(m K), or 97% as much. That includes 0.38 W/(m K) of tunnelling, which was calculated again with the walls' scattering added to the modes' widths. Of the heat in those grains, tunnelling aside, half is carried below 48 cm⁻¹ and nine tenths below 308, and the lowest three branches carry 49%. With tunnelling, the conductivity within such a grain is 0.55 W/(m K) along a, 0.61 along b and 0.55 along c. Tunnelling isn't calculated again for the mean values without four-phonon scattering and with one isotope of each element, but is held at 0.38 W/(m K).", "By the fitted force constants, the lowest optical mode at Γ is 40 cm⁻¹, with 68% of its kinetic energy on Cl (34% on Cl1 and 31% on Cl2), 22% on Na (18% on Na2) and 10% on Sc; and the lowest mode of the waves that double the cell, at q = (0, 0, 1/2), is 30 cm⁻¹, moving the atoms mostly along a, with 67% of its kinetic energy on Cl (27% on Cl1 and 21% on Cl2), 21% on Na (15% on Na2) and 12% on Sc. Under 40 cm⁻¹ the fit can be off by tens of cm⁻¹, and can hide a weak instability. A mode can be low because its atoms are heavy, so these shares needn't show which atom is held most loosely.", "At 300 K its phonons are strongly damped. Heat then also shifts their frequencies, which is left out, and can change the value by a third or more.", "A separate calculation of its harmonic spectrum, by frozen waves, found no imaginary mode at its own wavevectors."]}, "run_times": {"this_property": ["Drawing of randomly displaced supercells: 2 s on 4 vCPUs (AMD EPYC).", "r²SCAN single point, 64 runs: from 8 s (60 atoms, 4 k-points) to 27 s (100 atoms, 6 k-points) on 16 vCPUs (AMD EPYC), summing to 13 min.", "r²SCAN single point, 10 runs (60 atoms, 2 k-points): 14 to 17 s each on 4 vCPUs (AMD EPYC), summing to 2.6 min.", "r²SCAN DFPT permittivity and Born charges with their ground state (20 atoms, 24 k-points, further k-points of its own for the field's response): 14 s on 16 vCPUs (AMD EPYC).", "phono3py and FourPhonon, phonon Boltzmann transport with three-phonon scattering and randomly sampled four-phonon processes, after a fit of force constants to given forces (20 atoms, 315 three-phonon q-points): 5.4 min on 16 vCPUs (AMD EPYC).", "Together these used 5.3 vCPU-hours."]}}